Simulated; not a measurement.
{"formula": "Ba3Al(BO3)3", "space_group": "R-3", "property": "point defect", "of": {"defect": "F on O's site", "site": ["O", "18f", 0.0153, 0.2562, 0.1935]}, "method": {"name": "r²SCAN supercell at one k-point, searched from several starting structures in PBEsol, relaxed in VASP, given its energies by single points in our DFT code, corrected for its size, and set against HSE06's band edges", "program": "VASP 6.6.1 for the supercells' structures, with our DFT code for their energies, our DFT code for the band edges and the permittivity, and pydefect 0.10.1 for the correction", "known_error": "Twenty donors' levels were 0.15 eV from measured ones on average, but the seven deeper than 0.1 eV were 0.4 off and the worst 1.4; formation energies were 0.5 eV off for Schottky and Frenkel pairs, nearly all in halides, and a like calculation of neutral oxygen vacancies was 0.8 eV off. All those tests but the oxygen vacancies' had VASP's energies for the supercells, and not our DFT code's. The cells weren't relaxed again in our DFT code, which would usually change the energies only slightly."}, "notes": ["The remaining notes are on the crystal's structure and ground state.", "The gap in r²SCAN is typically 20 to 30% too narrow, by our tests."], "caution": "Some of these results are doubtful; see the notes after them.", "structure": {"cell": {"a": 12.593, "c": 9.005}, "sites": [["Ba", "18f", 0.0377, 0.4717, 0.3012], ["Al", "3a", 0, 0, 0], ["Al", "3b", 0, 0, 0.5], ["B", "18f", 0.051, 0.173, 0.2333], ["O", "18f", 0.0153, 0.2562, 0.1935], ["O", "18f", 0.0268, 0.8914, 0.1315], ["O", "18f", 0.044, 0.1422, 0.3821]], "relaxed_in": "r²SCAN", "starting_structure": "a guess, made by putting other elements into another crystal's structure, and relaxing or resizing it with learned potentials"}, "values": {"host_band_gap_eV": 6.34, "stable_charges": null, "transition_levels": [{"charges": "+1/0", "above_valence_band_eV": null, "below_conduction_band_eV": null}], "formation_energy_with_fermi_level_at_valence_band_top_eV": {"+1": -2.45, "0": null}, "formation_energy_with_fermi_level_in_mid_gap_eV": 0.72, "growth_for_these_energies": {"favours_the_defect": "most", "chemical_potentials_from_elements_at_0_K_eV": {"F": -5.55, "O": -4.45}, "in_equilibrium_with": ["solid Ba₃(BO₃)₂ from our own calculations", "solid BaB₂O₄ from our own calculations", "solid BaB₆ from the Materials Project", "solid Ba₅(BO₃)₃F"]}}, "ground_state": {"method": "r²SCAN", "program": "our DFT code", "energy_above_hull_meV_per_atom": 2, "magnetic_order": "none"}, "notes_on_the_results": {"notes": ["Charges from +1 to −1 were calculated, in a supercell of 128 atoms whose images lie 12.6 Å apart. There, at one mean-value k-point, away from Γ, VASP relaxed 13 defect structures with PBEsol, and then, with r²SCAN, the best at each charge that the defect held. A relaxation stops, often at its first step in the second functional, once it is predicted to gain under 4 meV more in the first or 8 meV in the second, and that gain is counted. One that runs out of steps may have up to 50 meV left. The size correction (after Kumagai and Oba) uses a static permittivity of 10.1 to 10.5 by axis. Of three sites it is on the one that is lowest at a charge of +1, by 0.31 and 0.49 eV in PBEsol. Its other charges were started only there, and on another site its levels may differ.", "Aligned by the mean electrostatic potential, HSE06's valence-band top lies 0.86 eV below r²SCAN's, and its conduction-band bottom 0.23 eV above r²SCAN's, whose gap is 5.25 eV with the supercell's settings. Unless it is said below, a deep level stays put while those edges move, so its depth changes by that edge's shift.", "The formation energies and levels are from single points in our DFT code with r²SCAN, at the same k-point, on the structures that VASP relaxed: the perfect cell's and the defect's at charges of +1, 0 and −1. The elements' energies are our DFT code's too, as the chemical potentials are. The structures, the spins, the orbitals that decide which states count and the trapped electron's binding are VASP's. So are r²SCAN's own gap and band edges above.", "The level (+1/0) isn't settled: at a charge of 0, the search for a trapped electron found only one that has at most a quarter of its orbital on any one atom, and whose depth this method can't give. Such a carrier can still be a small polaron that one atom shares with its neighbours. By r²SCAN or r²SCAN+rVV10, with the self-interaction taken out, most that we examined had over two thirds of their orbital on seven atoms. Whatever that state's energy, the charges +1 and −1 cross 5.18 eV above the valence-band top and 1.16 eV below the conduction-band bottom, so the donor level is at least that deep.", "At a charge of +1, it has 1 B at 2.42 Å, 4 Ba at 2.58 to 2.85 Å and 2 O at 2.68 to 2.86 Å, where O had 1 B at 1.38 Å, 2 O at 2.37 to 2.41 Å and 4 Ba at 2.72 to 2.84 Å, and lies 0.4 Å off the site, and one B atom has moved 0.9 Å away from the defect's site. At a charge of −1, it has 1 B at 2.37 Å and 4 Ba at 2.45 to 3.01 Å, where O had 1 B at 1.38 Å and 2 Ba at 2.78 to 2.84 Å, and lies 0.7 Å off the site.", "These energies put the crystal 2 meV per atom above its competing phases of other formulas, which is within the functional's error, so it is taken as level with them, which narrows the chemical potentials' range or fixes them.", "These further numbers aren't settled. A state at a charge of 0 isn't counted, since a carrier might trap itself more deeply. If it is counted, then by r²SCAN's own states, at +1, 0 and −1, (+1/0) lies 1.18 eV below the conduction-band bottom, and (0/−1) lies 1.14 eV below the conduction-band bottom. At a charge of 0 the search for a trapped electron found one that is bound by 1.18 eV, but only 24% of it lies on its leading atom. The distortion that traps the electron costs 1.71 eV, so that its light would peak at 3.45 eV.", "Whether a charge more negative than 0 is stable isn't known, since that turns on an energy that this method can't give.", "These numbers aren't settled, and are only for information. The charges that came out stable are +1 and −1. With the Fermi level at the valence-band top, the formation energy came out at 3.78 eV or less at a charge of 0 and 7.91 eV at −1. A bound isn't a run's energy, but that of the next charge with a weakly bound carrier added. Counted from the valence-band top, the runs put the level (+1/−1) at 5.18 eV.", "F₂ and O₂ are taken as no richer than at 1000 K and 1 bar, and all else is at 0 K. With the Fermi level less than 2.45 eV above the valence-band top its energy is below zero, so it would form until it had pushed the Fermi level back. The supercell's shape and volume were held, and the strain around this F reaches its images, so the formation energies may be too high or too low.", "Only the nearest neighbours are listed, so longer bonds may be left out. HSE06 often makes so wide a gap too narrow, by a few tenths of an eV or, in the widest, by over 2 eV, so levels may lie further from one edge or both than is given, and one just inside the true gap may be missed. The edges' error also passes into the formation energies of charged states, and of those with a shallow or localised carrier."]}, "run_times": {"this_property": ["Our DFT code, r²SCAN single point (32 atoms, 3×3×3 k-mesh): 16 s on 4 vCPUs (AMD EPYC).", "Our DFT code, HSE06 single point with band energies (32 atoms, 3×3×3 k-mesh, bands at 1 k-point): 84 s on 16 vCPUs (AMD EPYC).", "Our DFT code, r²SCAN single point with band energies (32 atoms, 54 k-points, bands at 4 k-points): 10 s on 16 vCPUs (AMD EPYC).", "Our DFT code, r²SCAN DFPT Γ-point phonons, permittivity and Born charges with their ground state (32 atoms, 3×3×3 k-mesh, further k-points of its own for the field's response): 43 s on 16 vCPUs (AMD EPYC).", "pydefect, finite-size charge corrections, 23 runs: 2 to 4 s each on 4 vCPUs, summing to 53 s.", "Our DFT code, r²SCAN single point, 4 runs (128 atoms, 1 k-point): from 56 s (charged cell) to 2.0 min on 4 vCPUs (Intel Xeon), summing to 5.7 min.", "Its runs, timed or not, include those on the perfect crystal, and any on an element, but not those behind its hull of competing phases."]}}